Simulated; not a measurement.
{"formula": "HgVSbI6", "space_group": "P312", "property": "magnetic ordering temperature, exchange couplings and magnons", "method": {"name": "r²SCAN linear response, with a classical Monte Carlo", "program": "The DFT code and UppASD 6.0.2"}, "notes": ["These values belong to the calculated collinear order, which may well not be the real one, and another order would have others.", "The spins are turned slightly, with all the electrons free to relax, and the energy is mapped on E = −Σ J e·e over pairs of unit vectors, so a positive J favours parallel spins.", "The response leaves out the U with which the crystal was relaxed.", "The model leaves out anisotropy, which can hold a collinear order against a small gain.", "The Curie–Weiss temperature is much rougher than an ordering temperature, and can have the wrong sign where couplings compete.", "A coupling's neighbours are the number of such pairs that an atom of its first site has, on average.", "The values leave out spin–orbit coupling.", "The remaining notes are on the crystal's structure and ground state.", "r²SCAN+U+rVV10 can choose the wrong magnetic order, or give one to a crystal that really has none."], "caution": "Some of these results are doubtful; see the notes after them.", "values": {"curie_temperature_K": null, "mean_field_temperature_K": null, "curie_weiss_temperature_K": 41, "model_keeps_the_order": false, "magnon_bandwidth_meV": null, "mean_spins_with_what_they_induce_μB": {"V": 2.54}, "chief_couplings": [{"pair": "V–V", "distance_Å": 7.1, "neighbours": 2, "J_meV": 0.54}, {"pair": "V–V", "distance_Å": 7.43, "neighbours": 6, "J_meV": 1.94}, {"pair": "V–V", "distance_Å": 10.28, "neighbours": 6, "J_meV": 0.15}, {"pair": "V–V", "distance_Å": 10.28, "neighbours": 2, "J_meV": -0.13}, {"pair": "V–V", "distance_Å": 10.28, "neighbours": 4, "J_meV": -0.09}, {"pair": "V–V", "distance_Å": 12.87, "neighbours": 6, "J_meV": -0.07}, {"pair": "V–V", "distance_Å": 14.2, "neighbours": 2, "J_meV": -0.18}, {"pair": "V–V", "distance_Å": 14.7, "neighbours": 12, "J_meV": -0.1}]}, "structure": {"cell": {"a": 7.429, "c": 7.101}, "sites": [["Hg", "1a", 0, 0, 0], ["V", "1d", "1/3", "2/3", 0.5], ["Sb", "1f", "2/3", "1/3", 0.5], ["I", "6l", 0.0145, 0.3623, 0.7391]], "relaxed_in": "r²SCAN+U+rVV10 (U = 1 eV on V)", "starting_structure": "a calculated one from the Alexandria database"}, "ground_state": {"method": "r²SCAN+U+rVV10", "program": "dft", "energy_above_hull_meV_per_atom": 112, "magnetic_order": "ferromagnetic", "kind_of_order_is_decided_in_this_method": false}, "notes_on_the_results": {"notes": ["An oxide or a halide without a gap is often a false metal, whose couplings can be far from the real crystal's.", "In this calculation it is a metal. The moment on Hg (0.13 μB) counts as induced, and not as a spin. Induced moments are by Hirshfeld's partitioning.", "All of one atom's couplings add up to: V +10.7 meV. The model fades them out between 12 and 24 Å, and each sum is of the faded ones, though the chief couplings are given whole.", "Cooled in UppASD, the model ends in a spiral or canted state, 0.46 meV per spin below this order. That gain is 7.9% of the cooled state's energy. In that state the V–V pairs at 10.28 Å that are parallel in this order have a mean cosine of 0.00, and the V–V pairs at 14.70 Å that are parallel in this order have a mean cosine of 0.00.", "In a classical Monte Carlo (UppASD) the cooled state orders at 28 K, against 45 K in mean field. Since that state isn't the collinear order that was calculated, neither of its temperatures is given as a value. Couplings from small turns may not hold so far from the calculated order, so they suggest only that turning some spins would lower it.", "The response is on a k-mesh of 288 points, with a smearing of 0.1 eV.", "A metal's distant couplings converge slowly. In our test on 142 metals of up to 16 atoms, by the force theorem, a k-mesh 1.5 times as fine, with the couplings faded out by 36 Å, changed the mean-field temperature by a median 1%. It changed those stiffnesses and magnon speeds that we would give as values by a median 3%, and one in ten by over 14%, and it reversed the order's stability against small turns in 9 of the metals.", "The remaining notes are on the crystal's structure and ground state.", "The crystal's relaxation moved far from the starting structure.", "The crystal's strongest bonds, judged by their lengths, formed layers before its relaxation, and now form a three-dimensional network.", "The magnetic order is undecided, since the lowest states are too close to rank with confidence.", "The crystal comes out as a metal with its U, which suits insulators: a U favours moments, and an order of charges or orbitals that would open a gap can be missed."]}, "run_times": {"this_property": ["r²SCAN single point (9 atoms, 48 k-points, spin-polarised, light settings): 75 s on 4 vCPUs (Intel Xeon).", "r²SCAN single point with exchange couplings (9 atoms, 288 k-points, spin-polarised): 11 min on 16 vCPUs (Intel Xeon).", "UppASD, classical Heisenberg Monte Carlo temperature scan with the model's ground state (1 spin and 81 couplings per cell, supercells of some thousands of spins): 3.5 min on 2 vCPUs (AMD EPYC).", "Together these used 3.0 vCPU-hours."]}}